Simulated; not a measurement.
{"formula": "YZrCo6B4", "space_group": "Pmmm", "property": "plasma frequency and Fermi velocity", "method": {"name": "r²SCAN", "program": "The DFT code and BoltzTraP2 26.3.1", "known_error": "In our tests on 28 metals, its plasma frequencies missed the measured ones by 13% in the median and were mostly too high, most of all in the magnets Fe and FeSn, at 1.7 and 2.6 times the measured."}, "notes": ["BoltzTraP2 interpolated the bands from 1860 irreducible k-points. The sums over the Fermi surface are at 300 K, without spin–orbit coupling. The plasma frequency is Drude's, unscreened. All electrons are taken to have one mean free path λ, which isn't calculated. Correlations that make electrons heavier are left out.", "These are the figures of the magnetic order that is given, and can change much with that order.", "The remaining notes are on the crystal's structure and ground state.", "r²SCAN puts the magnetic metals Cr, Fe and Co too low in energy beside many of their compounds, so one that has been made can seem unstable, most of all where that element is among its competing phases.", "r²SCAN can give a metal moments that are too large, or that the real one lacks, and can choose the wrong order."], "caution": "The crystal's structure or ground state is in some doubt; see the notes after the results.", "structure": {"cell": {"a": 2.936, "b": 4.972, "c": 8.617}, "sites": [["Y", "1a", 0, 0, 0], ["Zr", "1g", 0, 0.5, 0.5], ["Co", "1d", 0.5, 0, 0.5], ["Co", "1f", 0.5, 0.5, 0], ["Co", "4v", 0.5, 0.2531, 0.2553], ["B", "2q", 0, 0, 0.335], ["B", "2r", 0, 0.5, 0.1685]], "relaxed_in": "r²SCAN", "starting_structure": "a calculated one, made by putting other elements into a structure from the Materials Project or the Crystallography Open Database and relaxing it with the learned potential PET-OMat"}, "values": {"plasma_frequency_eV": 2.94, "rms_fermi_velocity_1e5_m_per_s": 4.18, "resistivity_times_mean_free_path_1e-16_ohm_m2": 24.9, "lowest_plasma_frequency_eV": 2.04, "highest_plasma_frequency_eV": 4.17, "resistivity_times_mean_free_path_along_best_axis_1e-16_ohm_m2": 13.1, "resistivity_times_mean_free_path_along_worst_axis_1e-16_ohm_m2": 46.4, "spin_polarisation_of_current_percent": 19}, "ground_state": {"method": "r²SCAN", "program": "dft", "energy_above_hull_meV_per_atom": 44, "magnetic_order": "ferrimagnetic", "kind_of_order_is_decided_in_this_method": false}, "notes_on_the_results": {"notes": ["The plasma frequency is 4.17 eV along a, 2.12 along c and 2.04 along b, with a root mean square of 2.94.", "The resistivity times λ is 13.1 × 10⁻¹⁶ Ω m² along a, 44.7 along c and 46.4 along b, with a harmonic mean of 24.9.", "The mean plasma frequency is 2.27 eV for the majority spin and 1.87 eV for the minority spin, which add in squares. In these sums the two spins have 0.12 and 0.08 states per eV and atom, with root-mean-square velocities of 4.20 and 4.13 × 10⁵ m/s. With one relaxation time, the current's spin polarisation is 19%, in favour of the majority spin.", "The remaining notes are on the crystal's structure and ground state.", "The magnetic order is undecided, since the lowest states are too close to rank with confidence."]}, "run_times": {"this_property": ["r²SCAN single point with band energies, 11 runs (12 atoms, 780 k-points, spin-polarised): from 31 s (bands at 112 k-points) to 58 s (bands at 320 k-points) on 16 vCPUs (AMD EPYC), summing to 8.5 min.", "BoltzTraP2, band interpolation and Boltzmann transport, 4 runs (12 atoms): from 7 s (15 bands, 112 irreducible k-points) to 25 s (16 bands, 1,860 irreducible k-points) on 4 vCPUs (Intel Xeon), summing to 49 s.", "Together these used 2.3 vCPU-hours."]}}